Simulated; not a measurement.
{"formula": "SrRhPdSnSb", "space_group": "P4/nmm", "property": "plasma frequency and Fermi velocity", "method": {"name": "r²SCAN", "program": "The DFT code and BoltzTraP2 26.3.1", "known_error": "In our tests on 28 metals, its plasma frequencies missed the measured ones by 13% in the median and were mostly too high, most of all in the magnets Fe and FeSn, at 1.7 and 2.6 times the measured."}, "notes": ["BoltzTraP2 interpolated the bands from 594 irreducible k-points. The sums over the Fermi surface are at 300 K, without spin–orbit coupling. The plasma frequency is Drude's, unscreened. All electrons are taken to have one mean free path λ, which isn't calculated. Correlations that make electrons heavier are left out."], "structure": {"origin_choice": 2, "cell": {"a": 4.622, "c": 10.609}, "sites": [["Sr", "2c", 0.25, 0.25, 0.2425], ["Rh", "2c", 0.25, 0.25, 0.6242], ["Pd", "2a", 0.75, 0.25, 0], ["Sn", "2b", 0.75, 0.25, 0.5], ["Sb", "2c", 0.25, 0.25, 0.8672]], "relaxed_in": "r²SCAN", "starting_structure": "a calculated one from the Open Quantum Materials Database"}, "values": {"plasma_frequency_eV": 4.95, "rms_fermi_velocity_1e5_m_per_s": 5.92, "resistivity_times_mean_free_path_1e-16_ohm_m2": 12.6, "lowest_plasma_frequency_eV": 4.92, "highest_plasma_frequency_eV": 5.02, "resistivity_times_mean_free_path_along_best_axis_1e-16_ohm_m2": 12.6, "resistivity_times_mean_free_path_along_worst_axis_1e-16_ohm_m2": 12.6}, "ground_state": {"method": "r²SCAN", "program": "dft", "energy_above_hull_meV_per_atom": 19, "magnetic_order": "none"}, "notes_on_the_results": {"notes": ["The plasma frequency is 4.92 eV in the ab plane and 5.02 along c, with a root mean square of 4.95. On their own k-mesh, these sums have 0.61 states per eV and atom at the Fermi level."]}, "run_times": {"this_property": ["r²SCAN single point with band energies (10 atoms, 196 k-points, bands at 40 k-points): 43 s on 4 vCPUs (Intel Xeon).", "r²SCAN single point with band energies, 6 runs (10 atoms, 196 k-points): from 10 s (bands at 105 k-points) to 25 s (bands at 320 k-points) on 16 vCPUs (AMD EPYC), summing to 98 s.", "BoltzTraP2, band interpolation and Boltzmann transport, 4 runs (10 atoms, 8 bands): from 5 s (40 irreducible k-points) to 8 s (594 irreducible k-points) on 4 vCPUs (AMD EPYC), summing to 24 s.", "Together these used 31 vCPU-minutes."]}}